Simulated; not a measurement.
{"formula": "Ba2ScPaO6", "space_group": "Fm-3m", "property": "orbital make-up of the electronic states", "method": {"name": "r²SCAN, with Löwdin's projections of the states", "program": "our DFT code", "known_error": "In our tests on 61 crystals, our DFT code and VASP agreed within 0.05 eV on a centre and 1 point on a share nine times in ten, but another choice of orbitals often changes a share by 10 to 60% of itself, and typically moves a centre by 0.1 eV, or by 0.3 for an early metal's d and 0.7 for a metal's p."}, "notes": ["Our DFT code projects the states on free atoms' orbitals, made orthogonal by Löwdin's method, and our own script averages over energy, so counts and shares are approximate.", "A shell's centre is the mean energy of the middle 80% of its filled states, over all its element's atoms, and its marks are the means around their 10% and 90% points. Its count includes its share of the bonds, so a formally empty shell has one too.", "What a shell has below the lowest energy that is counted, as in the 2s bands of N, O and F, is left out, so its count can be short.", "Energies are from the valence-band top, and states are counted down to −12 eV, or −17 for Ba 5p. A shell may have gaps between its marks, so its centre is a mean and needn't be a level. Weight in a distant band can pull a mark far out, and the centre too.", "In reality the 5f states of Pa are much changed by spin–orbit coupling and by correlation, which are left out, so their figures are only a rough guide.", "The shares of the highest filled and the lowest empty state are means over any states that are degenerate with them. Those within 0.3 eV can differ, since a flatter band nearby can outweigh that state.", "The rest of the states lies in shells that aren't named, such as most elements' outer s, or in no orbital, as between the atoms. Most metals' empty p shells aren't projected on, so their neighbours' counts and shares take in part of that weight.", "The empty d shell of Ba is projected on for the shares, and not for the counts.", "The d shells of Ba, Sc and Pa are wide enough to take in part of the neighbours' states, so their weight in the filled states can be too high.", "These states are calculated without spin–orbit coupling, which would split Ba 5p.", "The remaining notes are on the crystal's structure and ground state.", "Few compounds of Pa have been made, so a missing competing phase is likelier than usual.", "Where empty 5f levels set the gap, that in r²SCAN can be far narrower than a hybrid functional's, and we haven't tested it against measurement.", "With spin–orbit coupling a gap in r²SCAN is usually too narrow, so it needn't be nearer the real one than the gap without."], "values": {"filled_shells": {"Ba 5p": {"electrons_per_atom": 5.9, "centre_eV": -11.09, "lower_mark_eV": -11.3, "upper_mark_eV": -10.6}, "Sc 3d": {"electrons_per_atom": 1.2, "centre_eV": -2.28, "lower_mark_eV": -3.3, "upper_mark_eV": -1.1}, "Pa 6d": {"electrons_per_atom": 1.8, "centre_eV": -2.74, "lower_mark_eV": -5.9, "upper_mark_eV": -1.9}, "Pa 5f": {"electrons_per_atom": 1.6, "centre_eV": -1.56, "lower_mark_eV": -2.4, "upper_mark_eV": -0.7}, "O 2p": {"electrons_per_atom": 4.9, "centre_eV": -1.7, "lower_mark_eV": -3.1, "upper_mark_eV": -0.4}}, "shares_within_0.3_eV_of_the_valence_band_top_percent": {"O 2p": 88, "Pa 5f": 3, "Ba 5d": 1, "Sc 3d": 1, "the rest": 7}, "shares_within_0.3_eV_of_the_conduction_band_bottom_percent": {"Pa 5f": 96, "Ba 5d": 3, "the rest": 1}, "shares_of_the_highest_filled_state_percent": {"O 2p": 87, "Pa 5f": 4, "the rest": 8}, "shares_of_the_lowest_empty_state_percent": {"Pa 5f": 95, "Ba 5d": 5, "the rest": 1}}, "structure": {"cell": {"a": 8.56}, "sites": [["Ba", "8c", 0.25, 0.25, 0.25], ["Sc", "4a", 0, 0, 0], ["Pa", "4b", 0.5, 0.5, 0.5], ["O", "24e", 0.2466, 0, 0]], "relaxed_in": "r²SCAN", "starting_structure": "a calculated one from the Materials Project"}, "ground_state": {"method": "r²SCAN", "program": "our DFT code", "energy_above_hull_meV_per_atom": 5, "magnetic_order": "none"}, "notes_on_the_results": {"notes": ["The highest energy at which Ba 5p holds most of the states is −10.92 eV, and the next band begins 7.20 eV above that.", "The remaining notes are on the crystal's structure and ground state.", "The crystal lies 5 meV per atom above another structure of this formula, one from our own calculations in space group I4/m."]}, "run_times": {"this_property": ["Our DFT code, r²SCAN single point with density of states, 2 runs (10 atoms, 5×5×5 k-mesh, 11×11×11 k-mesh for the density of states): 7 to 11 s each on 16 vCPUs (Intel Xeon).", "Of these, the runs added for the analysis of the shells (methods run: r²SCAN) used 1.9 vCPU-minutes.", "Of these, the runs added for the analysis of the band edges (methods run: r²SCAN) used 2.9 vCPU-minutes.", "A calculation may also rest on runs that weren't added for it."]}}